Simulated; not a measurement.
{"formula": "AgBS2", "space_group": "C2/c", "property": "surface energy and band edges", "of": {"face": "(1 1 -1)", "termination": "S, with B at 0.46 Å beneath it as cut"}, "method": {"name": "r²SCAN+rVV10 on a slab, with HSE06 for the band edges that are marked so", "program": "dft", "known_error": "In our tests on ten faces, ionisation energies were on average 0.4 eV off in HSE06 and 0.8 in r²SCAN, and up to 1.1 and 1.7 too low (MgO), and seven faces' affinities 0.3 and 0.4 eV off on average, and up to 0.9 and 1.2; the surface energy is untested."}, "notes": ["The cut breaks 5.9 B–S (1.93 Å) bonds per nm², besides 3.0 Ag–Ag (2.98 Å) contacts, for the two new faces together.", "The slab is bare and stoichiometric. A learned potential (PET-OMat) chose its cut and starting positions, from which r²SCAN+rVV10 relaxed it, with its middle held. A reconstruction may have been missed.", "The remaining notes are on the crystal's structure and ground state.", "r²SCAN+rVV10 puts Cu's and Ag's filled d levels too high, so such a compound's gap is typically 0.6 to 1.1 eV too narrow, and can close."], "caution": "The crystal's structure or ground state is in some doubt; see the notes after the results.", "values": {"surface_energy_J_per_m2": 0.39, "ionisation_energy_eV": 5.61, "electron_affinity_eV": 3.95, "ionisation_energy_hse06_eV": 6.03, "electron_affinity_hse06_eV": 3.63, "gap_at_face_eV": 1.66, "tensile_surface_stress_averaged_over_directions_N_per_m": 0.1, "outer_atoms_move_out_from_slab_middle_A": {"S": 0.17}}, "structure": {"cell": {"a": 7.74, "b": 8.542, "c": 5.174, "beta": 120.53}, "sites": [["Ag", "4e", 0, 0.086, 0.25], ["B", "4e", 0, 0.4944, 0.25], ["S", "8f", 0.1495, 0.3806, 0.6196]], "relaxed_in": "r²SCAN+rVV10", "starting_structure": "a calculated one from the Alexandria database", "slab": {"atoms": 40, "thickness_A": 21.9, "surface_cell": {"a": 5.76, "b": 6.78, "gamma": 59.6}}}, "ground_state": {"method": "r²SCAN+rVV10", "program": "dft", "energy_above_hull_meV_per_atom": 58, "magnetic_order": "none"}, "notes_on_the_results": {"notes": ["Another cut of this face gives 0.5 J/m².", "The remaining notes are on the crystal's structure and ground state.", "The crystal's relaxation moved far from the starting structure.", "The crystal's strongest bonds, judged by their lengths, formed layers before its relaxation, and now form a three-dimensional network.", "The crystal lies 58 meV per atom above another structure of this formula, one from our own calculations in space group Ima2."]}, "run_times": {"this_property": ["The learned potential PET-OMat, first guess at the structure, which DFT may not use (8 atoms): 14 s on 4 vCPUs (AMD EPYC).", "The learned potential PET-OMat, screening and relaxations of candidate slabs, 3 runs (at most 128 atoms): from 31 s (1 face) to 2.2 min (13 faces) on 16 vCPUs, summing to 4.1 min.", "r²SCAN+rVV10 relaxation in a fixed cell, 8 runs (cell with vacuum): from 12 s (40 atoms, 9 k-points, 4 steps) to 58 s (40 atoms, 9 k-points, 7 steps) on 16 vCPUs, summing to 3.7 min.", "r²SCAN+rVV10 single point, 7 runs: from 13 s (8 atoms, 72 k-points) to 37 s (24 atoms, 12 k-points, cell with vacuum) on 4 vCPUs (Intel Xeon), summing to 2.5 min.", "r²SCAN+rVV10 single point, 8 runs (cell with vacuum): from 6 s (24 atoms, 12 k-points) to 33 s (64 atoms, 9 k-points) on 16 vCPUs, summing to 2.3 min.", "r²SCAN+rVV10 single point with band energies, 4 runs (cell with vacuum): from 48 s (40 atoms, 12 k-points, bands at 29 k-points) to 93 s (64 atoms, 9 k-points, bands at 20 k-points) on 16 vCPUs (Intel Xeon), summing to 4.7 min.", "r²SCAN+rVV10 single point with band energies, 2 runs (8 atoms, bands at 1 k-point): 7 s (48 k-points) and 8 s (75 k-points) on 4 vCPUs (Intel Xeon).", "HSE06 single point with band energies (8 atoms, 75 k-points, bands at 4 k-points): 19 s on 16 vCPUs (Intel Xeon).", "HSE06 single point, 4 runs (cell with vacuum): from 30 s (24 atoms, 6 k-points) to 48 s (40 atoms, 4 k-points) on 16 vCPUs (Intel Xeon), summing to 2.4 min.", "Together these used 4.9 vCPU-hours.", "These runs were for 4 cuts of its faces together."]}}